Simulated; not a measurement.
{"series": "Hf(CH3)* → Hf(CH2)* + H*, on the clean faces of conductors", "what_changes": "the face", "about": "These values are gathered from the members' own records, and the series may have further members that aren't given here. A pair of members is compared in the methods that have both. The methods disagree on it if two put it in opposite orders, each by more than any stated margin, and it's otherwise too close to tell if one is within that margin. Signs are counted likewise. A percentage is null where the mean size is within the margin. Agreement between methods doesn't show that they're right.", "quantities": [{"quantity": "the reaction's energy, in eV", "methods_and_checks": ["Plane-wave PAW DFT. rev-vdW-DF2 made the structures and vibrations, from starts that learned potentials proposed, and r²SCAN+rVV10, optB88-vdW and RPBE are single points on those structures. optB88-vdW is close kin to rev-vdW-DF2, so their agreement shows little, and RPBE has no dispersion, so it binds large fragments too weakly. A star marks what is adsorbed. Each fragment is alone in its cell on a clean face, where a film that grows is crowded and rough. Energies are electronic, with no zero-point energy unless they say so. Against 9 binding energies of H, O and small molecules on Ru, Rh and Ir, derived from measurements, the mean absolute error was 0.33 eV (29% of the mean size) in rev-vdW-DF2, 0.49 (43%) in r²SCAN+rVV10, 0.33 (29%) in optB88-vdW and 0.29 (25%) in RPBE. In rev-vdW-DF2, all of them were too strong. RPBE's error is mostly that of NH₃ and two alkanes, which it binds too weakly or not at all. In rev-vdW-DF2, 7 differences between them of over 0.2 eV (0.61 on average) were 25% off, and 100% had the right sign. So rev-vdW-DF2 missed our pass mark (0.2 eV and 25%, with differences under 50% off and 85% right in sign). Trends between faces are barely tested. No measured case had a halogen, a precursor or a large ligand, or was on Mo or a compound. In all 26 whole reactions that were checked against tabulated enthalpies (of metal halides, carbonyls and RuO₄), all four methods put the way from the gaseous precursor to the film too far uphill, by a mean 1.6 to 1.9 eV a molecule (47% to 57% of the mean size). Their spread doesn't show this error, and how it's shared among the steps is unknown."], "members": [{"member": "HfN(100)", "rev-vdW-DF2": -0.1, "r²SCAN+rVV10": -0.21, "optB88-vdW": -0.23, "RPBE": -0.19}, {"member": "HfSi(210)", "rev-vdW-DF2": 0.52, "r²SCAN+rVV10": 0.56, "optB88-vdW": 0.51, "RPBE": 0.59}], "agreement": {"margin": 0.05, "all methods but RPBE": {"on_each_member's_sign": {"agree": 2, "disagree": 0}, "on_each_pair's_order": {"agree": 1, "disagree": 0}}, "all methods": {"on_each_member's_sign": {"agree": 2, "disagree": 0}, "on_each_pair's_order": {"agree": 1, "disagree": 0}}, "r²SCAN+rVV10 against rev-vdW-DF2": {"on_each_member's_sign": {"agree": 2, "disagree": 0}, "on_each_pair's_order": {"agree": 1, "disagree": 0}, "mean_difference": -0.035, "mean_absolute_difference_as_percent_of_the_mean_size": 24.2, "mean_absolute_difference_in_changes_between_members_as_percent_of_their_mean_size": 24.2}, "optB88-vdW against rev-vdW-DF2": {"on_each_member's_sign": {"agree": 2, "disagree": 0}, "on_each_pair's_order": {"agree": 1, "disagree": 0}, "mean_difference": -0.07, "mean_absolute_difference_as_percent_of_the_mean_size": 22.6, "mean_absolute_difference_in_changes_between_members_as_percent_of_their_mean_size": 19.4}, "RPBE against rev-vdW-DF2": {"on_each_member's_sign": {"agree": 2, "disagree": 0}, "on_each_pair's_order": {"agree": 1, "disagree": 0}, "mean_difference": -0.01, "mean_absolute_difference_as_percent_of_the_mean_size": 25.8, "mean_absolute_difference_in_changes_between_members_as_percent_of_their_mean_size": 25.8}}}, {"quantity": "the barrier, as the rise from the reactants to the highest of them, the top and the products, in eV", "methods_and_checks": ["Plane-wave PAW DFT. rev-vdW-DF2 made the structures and vibrations, from starts that learned potentials proposed, and r²SCAN+rVV10, optB88-vdW and RPBE are single points on those structures. optB88-vdW is close kin to rev-vdW-DF2, so their agreement shows little, and RPBE has no dispersion, so it binds large fragments too weakly. A star marks what is adsorbed. Each fragment is alone in its cell on a clean face, where a film that grows is crowded and rough. Energies are electronic, with no zero-point energy unless they say so. Against 15 barriers of small molecules on Ru, Rh, Ir and NiAl, derived from measurements (three are those of functionals that match molecular beams, one of them RPBE), the mean absolute error was 0.41 eV (46% of the mean size) in rev-vdW-DF2, 0.50 (55%) in r²SCAN+rVV10, 0.35 (39%) in optB88-vdW and 0.16 (18%) in RPBE. On average rev-vdW-DF2 put the 7 from the gas 0.56 eV (77%) too low, the 5 splittings on the surface 0.29 eV (31%) too low and the 3 recombinations 0.28 eV (22%) too high. In rev-vdW-DF2, 29 differences between them of over 0.2 eV (0.87 on average) were 58% off, and 86% had the right sign. So rev-vdW-DF2 missed our pass mark (0.2 eV and 25%, with differences under 50% off and 85% right in sign). RPBE met it. Trends between faces are barely tested. No measured case had a halogen, a precursor or a large ligand, or was on Mo or a silicide. In all 26 whole reactions that were checked against tabulated enthalpies (of metal halides, carbonyls and RuO₄), all four methods put the way from the gaseous precursor to the film too far uphill, by a mean 1.6 to 1.9 eV a molecule (47% to 57% of the mean size). Their spread doesn't show this error, and how it's shared among the steps is unknown."], "members": [{"member": "HfN(100)", "rev-vdW-DF2": 0.56, "r²SCAN+rVV10": 0.6, "optB88-vdW": 0.59, "RPBE": 0.61}, {"member": "HfSi(210)", "rev-vdW-DF2": 1.04, "r²SCAN+rVV10": 1.1, "optB88-vdW": 1.06, "RPBE": 1.08}], "agreement": {"margin": 0.05, "all methods but RPBE": {"on_each_member's_sign": {"agree": 2, "disagree": 0}, "on_each_pair's_order": {"agree": 1, "disagree": 0}}, "all methods": {"on_each_member's_sign": {"agree": 2, "disagree": 0}, "on_each_pair's_order": {"agree": 1, "disagree": 0}}, "r²SCAN+rVV10 against rev-vdW-DF2": {"on_each_member's_sign": {"agree": 2, "disagree": 0}, "on_each_pair's_order": {"agree": 1, "disagree": 0}, "mean_difference": 0.05, "mean_absolute_difference_as_percent_of_the_mean_size": 6.2, "mean_absolute_difference_in_changes_between_members_as_percent_of_their_mean_size": 4.2}, "optB88-vdW against rev-vdW-DF2": {"on_each_member's_sign": {"agree": 2, "disagree": 0}, "on_each_pair's_order": {"agree": 1, "disagree": 0}, "mean_difference": 0.025, "mean_absolute_difference_as_percent_of_the_mean_size": 3.1, "mean_absolute_difference_in_changes_between_members_as_percent_of_their_mean_size": 2.1}, "RPBE against rev-vdW-DF2": {"on_each_member's_sign": {"agree": 2, "disagree": 0}, "on_each_pair's_order": {"agree": 1, "disagree": 0}, "mean_difference": 0.045, "mean_absolute_difference_as_percent_of_the_mean_size": 5.6, "mean_absolute_difference_in_changes_between_members_as_percent_of_their_mean_size": 2.1}}}]}